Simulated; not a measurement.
{"formula": "BaZnMnF7", "space_group": "P2_1/c", "property": "relaxed structure and formation energy", "method": {"name": "r²SCAN+U (U = 1.7 eV on Mn)", "program": "dft", "known_error": "On oxides and halides with a U in our tests, it missed measured formation enthalpies by 0.03 eV per atom and volumes by 1% on average. Its competing phases and elements may have used any of our builds. Put on one zero, their energies agreed within 0.13 meV per atom in nine of ten, but about one magnetic run in fifty ended in another state."}, "notes": ["A learned potential took the relaxation's first steps, and DFT finished it. No distortion of lower symmetry was looked for, except any that an order of spins or orbitals brings, so the crystal may be unstable against one.", "The hull is built from a list of measured and predicted phases of these elements, in the same method. Most of those were relaxed by a learned potential and then loosely by DFT, which in a few left the potential's cell as it was.", "The energies of the metals with a U, and of O₂, F₂ and Cl₂, each have a shift that is fitted to measured formation enthalpies.", "In our tests on fluorides of Cr and Co, the method favoured the metal's higher valence by about 0.2 eV per metal atom, which bears on the energy above the hull.", "A label such as F1 counts that element's sites, in the structure's order.", "The formation energy is relative to bcc Ba, hcp Zn, Mn's fitted energy and F₂'s fitted energy.", "Our list of phases has no other structure of this formula, so none was compared.", "The relaxed crystal is itself among the listed phases, one from the Materials Project.", "In our tests on five chlorides and bromides, the gap in r²SCAN with a U was up to 1.5 eV too narrow. We have tested no fluoride, whose gap may be several eV too narrow.", "r²SCAN+U can choose the wrong magnetic order, or give one to a crystal that really has none."], "caution": "Some of these results are doubtful; see the notes after them.", "values": {"formation_energy_eV_per_atom": -3.192, "energy_above_hull_meV_per_atom": 7, "band_gap_eV": 1.8, "gap_is_direct": false, "least_direct_gap_eV": 1.81, "density_g_per_cm3": 4.89, "volume_Å3_per_atom": 13.26, "magnetic_order": "ferromagnetic", "kind_of_order_is_decided_in_this_method": false, "net_moment_μB_per_formula_unit": 4.0, "dimensions_of_bonding": 3, "is_polar": false, "nearest_neighbours_Å": {"Mn–F": 1.82, "Zn–F": 1.91, "Ba–F": 2.61}, "neighbours": {"Ba": "12 F at 2.61 to 3.29 Å [BaF₁₂ anticuboctahedron; 2 more F at 3.73 to 3.84 Å]", "Zn": "6 F at 1.91 to 2.11 Å [ZnF₆ octahedron, uneven bonds, angles 78 to 100°]", "Mn": "6 F at 1.82 to 2.11 Å [MnF₆ octahedron, uneven bonds, angles 81 to 99°]", "F1 and F7": "1 Zn at 2.07 to 2.11 Å, 1 Mn at 1.94 to 2.11 Å (Zn–F–Mn 98 to 102°) and 2 Ba at 2.80 to 3.05 Å", "F2": "1 Zn at 1.91 Å and 2 Ba at 2.61 and 2.63 Å", "F3 and F5": "1 Mn at 1.88 to 2.06 Å, 1 Zn at 1.95 to 2.07 Å (Mn–F–Zn 123 to 127°) and 1 Ba at 2.87 to 2.99 Å", "F4": "1 Mn at 1.87 Å, 1 Zn at 2.09 Å (Mn–F–Zn 131°) and 2 Ba at 2.94 and 3.29 Å", "F6": "1 Mn at 1.82 Å and 2 Ba at 2.75 and 2.85 Å"}, "shortest_distances_of_other_pairs_Å": {"Zn–Mn": 3.16, "Ba–Zn": 3.76, "Ba–Mn": 3.84}, "lowest_mixture_of_other_formulas": [{"formula": "BaMnF5", "space_group": "P2_12_12_1", "share_of_atoms": 0.7, "formation_energy_eV_per_atom": -3.454, "structure_is_from": "the Materials Project"}, {"formula": "ZnF2", "space_group": "P4_2/mnm", "share_of_atoms": 0.3, "formation_energy_eV_per_atom": -2.605, "structure_is_from": "the Materials Project"}], "energy_above_that_mixture_meV_per_atom": 7}, "structure": {"cell": {"a": 5.715, "b": 9.846, "c": 9.446, "beta": 93.96}, "sites": [["Ba", "4e", 0.2293, 0.1863, 0.4985], ["Zn", "4e", 0.193, 0.5986, 0.3112], ["Mn", "4e", 0.3086, 0.6115, 0.6904], ["F", "4e", 0.0198, 0.7213, 0.7585], ["F", "4e", 0.1157, 0.5396, 0.1207], ["F", "4e", 0.1386, 0.0451, 0.1325], ["F", "4e", 0.239, 0.6886, 0.5116], ["F", "4e", 0.3685, 0.0606, 0.8797], ["F", "4e", 0.3893, 0.5405, 0.8643], ["F", "4e", 0.471, 0.7234, 0.2532]], "relaxed_in": "r²SCAN+U (U = 1.7 eV on Mn)", "before_relaxation": {"source": "a calculated one from the Materials Project", "space_group": "P2_1/c", "cell": {"a": 5.796, "b": 10.034, "c": 9.615, "beta": 93.61}, "sites": [["Ba", "4e", 0.231, 0.1864, 0.4999], ["Zn", "4e", 0.1967, 0.5998, 0.3078], ["Mn", "4e", 0.3065, 0.6097, 0.689], ["F", "4e", 0.0221, 0.7164, 0.7554], ["F", "4e", 0.1168, 0.5414, 0.1184], ["F", "4e", 0.1343, 0.05, 0.1307], ["F", "4e", 0.2413, 0.6883, 0.5109], ["F", "4e", 0.374, 0.0595, 0.8787], ["F", "4e", 0.3853, 0.5414, 0.8635], ["F", "4e", 0.4753, 0.7222, 0.2522]]}}, "notes_on_the_results": {"notes": ["The lowest orders that were compared lie within 1 meV per magnetic atom of each other, so in this method the crystal would order only below about 10 K, if at all, unless other pairs of spins couple more strongly.", "Through its 12 F, Ba shares faces with 1 Zn and 1 Mn, edges with 4 Ba, 2 Zn and 2 Mn, and corners with 2 Ba, 3 Zn and 3 Mn. Through its 6 F, Zn shares a face with 1 Ba, edges with 2 Ba and 1 Mn, and corners with 3 Ba and 3 Mn. Through its 6 F, Mn shares a face with 1 Ba, edges with 2 Ba and 1 Zn, and corners with 3 Ba and 3 Zn.", "The magnetic order is undecided, since the lowest states are too close to rank with confidence.", "The gap depends on the order: in r²SCAN+U and on the same k-points, another state, with opposed spins and no net moment, has a gap that is 0.09 eV wider.", "Occupations of the d shells' natural orbitals, out of 1 for each spin, with U = 1.7 eV on Mn: Mn, majority 1.00, 0.99 × 3, 0.35 and minority 0.21, 0.13, 0.08, 0.07, 0.05.", "The electrons with a U may settle in several states, and this is the lowest that a search found in this cell.", "The band gap is indirect, from Γ to the zone-boundary point k = (0.5, 0, 0). Both edges of the gap belong to the majority spin. The least direct gap within one spin lies at a point near k = (0.06, 0, 0.33). Here k is in the reciprocal axes of the conventional cell."]}, "run_times": {"relaxation_and_ground_state": ["The learned potential PET-OMat, first guess at the structure, which DFT may not use (40 atoms): 16 s on 4 vCPUs (AMD EPYC).", "r²SCAN+U single point, 6 runs (40 atoms, spin-polarised): from 24 s (12 k-points, light settings) to 14 min (84 k-points) on 4 vCPUs, summing to 19 min.", "r²SCAN+U single point (40 atoms, 84 k-points, spin-polarised): 7 s on one H100 GPU.", "r²SCAN+U search for the lowest filling of the orbitals, 2 runs (40 atoms, 6 k-points, spin-polarised, light settings): 30 to 38 s each on 4 vCPUs (AMD EPYC).", "r²SCAN+U relaxation (40 atoms, 20 k-points, spin-polarised, 8 steps): 2.1 min on 4 vCPUs (Intel Xeon 6975P-C).", "r²SCAN+U single point, 16 runs (spin-polarised, light settings): from 13 s (40 atoms, 20 k-points) to 34 s (80 atoms, 12 k-points) on 16 vCPUs (AMD EPYC), summing to 6.2 min.", "r²SCAN+U single point with band energies, 2 runs (40 atoms, 84 k-points, spin-polarised): 2.1 min (bands at 36 k-points) and 3.1 min (bands at 77 k-points) on 16 vCPUs (Intel Xeon).", "r²SCAN+U single point with band energies (40 atoms, 84 k-points, bands at 10 k-points, spin-polarised): 2.0 min on 4 vCPUs (Intel Xeon 6975P-C).", "Together these used 4.7 vCPU-hours and 7 s of an H100."]}}